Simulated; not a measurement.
{"formula": "Sc4Rh7P6", "space_group": "Im-3m", "property": "plasma frequency and Fermi velocity", "method": {"name": "r²SCAN", "program": "The DFT code and BoltzTraP2 26.3.1", "known_error": "In our tests on 28 metals, its plasma frequencies missed the measured ones by 13% in the median and were mostly too high, most of all in the magnets Fe and FeSn, at 1.7 and 2.6 times the measured."}, "notes": ["BoltzTraP2 interpolated the bands from 47 irreducible k-points. The sums over the Fermi surface are at 300 K, without spin–orbit coupling. The plasma frequency is Drude's, unscreened. All electrons are taken to have one mean free path λ, which isn't calculated. Correlations that make electrons heavier are left out."], "values": {"plasma_frequency_eV": 2.89, "rms_fermi_velocity_1e5_m_per_s": 3.49, "resistivity_times_mean_free_path_1e-16_ohm_m2": 21.1}, "structure": {"cell": {"a": 7.928}, "sites": [["Sc", "8c", 0.25, 0.25, 0.25], ["Rh", "2a", 0, 0, 0], ["Rh", "12d", 0.25, 0, 0.5], ["P", "12e", 0.3193, 0, 0]], "relaxed_in": "r²SCAN", "starting_structure": "a calculated one from the Alexandria database"}, "ground_state": {"method": "r²SCAN", "program": "dft", "energy_above_hull_meV_per_atom": 47, "magnetic_order": "none"}, "notes_on_the_results": {"notes": ["On their own k-mesh, these sums have 0.38 states per eV and atom at the Fermi level."]}, "run_times": {"this_property": ["r²SCAN single point with band energies (17 atoms, 6×6×6 k-mesh, bands at 20 k-points): 15 s on 4 vCPUs (Intel Xeon).", "r²SCAN single point with band energies, 2 runs (17 atoms, 6×6×6 k-mesh): 10 s (bands at 47 k-points) and 33 s (bands at 320 k-points) on 16 vCPUs (AMD EPYC).", "BoltzTraP2, band interpolation and Boltzmann transport, 2 runs (17 atoms, 5 bands): 2 s (20 irreducible k-points) and 2 s (47 irreducible k-points) on 4 vCPUs (Intel Xeon).", "Together these used 13 vCPU-minutes."]}}